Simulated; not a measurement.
{"formula": "YGa2Ge", "space_group": "P4/mmm", "property": "orbital make-up of the electronic states", "method": {"name": "r²SCAN, with Löwdin's projections of the states", "program": "our DFT code", "known_error": "In our tests on 61 crystals, our DFT code and VASP agreed within 0.05 eV on a centre and 1 point on a share nine times in ten, but another choice of orbitals often changes a share by 10 to 60% of itself, and typically moves a centre by 0.1 eV, or by 0.3 for an early metal's d and 0.7 for a metal's p."}, "notes": ["Our DFT code projects the states on free atoms' orbitals, made orthogonal by Löwdin's method, and our own script averages over energy, so counts and shares are approximate.", "A shell's centre is the mean energy of the middle 80% of its filled states, over all its element's atoms, and its marks are the means around their 10% and 90% points. Its count includes its share of the bonds, so a formally empty shell has one too.", "Energies are from the Fermi level, and states are counted down to −17 eV. A shell may have gaps between its marks, so its centre is a mean and needn't be a level. Weight in a distant band can pull a mark far out, and the centre too.", "Densities of states are of both spins, and are converged to about 5%, except beside narrow peaks and in dips. Those at the Fermi level are averaged over about 0.1 eV, so beside a steep edge they take in its tail.", "The rest of the states lies in shells that aren't named, such as most elements' outer s, or in no orbital, as between the atoms. Most metals' empty p shells aren't projected on, so their neighbours' counts and shares take in part of that weight.", "The d shell of Y is wide enough to take in part of the neighbours' states, so its weight in the filled states and at the Fermi level can be too high."], "structure": {"cell": {"a": 4.198, "c": 4.411}, "sites": [["Y", "1a", 0, 0, 0], ["Ga", "2e", 0, 0.5, 0.5], ["Ge", "1c", 0.5, 0.5, 0]], "relaxed_in": "r²SCAN", "starting_structure": "a calculated one from the Alexandria database"}, "values": {"filled_shells": {"Y 4d": {"electrons_per_atom": 2.4, "centre_eV": -3.07, "lower_mark_eV": -7.6, "upper_mark_eV": -0.6}, "Ga 4s": {"electrons_per_atom": 1.2, "centre_eV": -6.01, "lower_mark_eV": -9.5, "upper_mark_eV": -1.8}, "Ga 4p": {"electrons_per_atom": 1.9, "centre_eV": -3.53, "lower_mark_eV": -9.0, "upper_mark_eV": -0.7}, "Ge 4s": {"electrons_per_atom": 1.4, "centre_eV": -8.24, "lower_mark_eV": -10.4, "upper_mark_eV": -2.9}, "Ge 4p": {"electrons_per_atom": 2.6, "centre_eV": -3.12, "lower_mark_eV": -7.1, "upper_mark_eV": -0.9}}, "states_at_the_fermi_level_per_eV_per_atom": 0.39, "mean_states_per_eV_per_atom_in_ranges_from_the_fermi_level": {"−1.5 to 0 eV": 0.37, "−0.3 to 0 eV": 0.38, "0 to 0.3 eV": 0.41, "0 to 1.5 eV": 0.39}, "shares_at_the_fermi_level_percent": {"Ga 4p": 37, "Y 4d": 25, "Ge 4p": 18, "Ga 4s": 11, "Ge 4s": 5, "the rest": 3}, "states_at_the_fermi_level_per_eV_per_atom_of_its_element": {"Y 4d": 0.39, "Ga 4s": 0.088, "Ga 4p": 0.29, "Ge 4s": 0.073, "Ge 4p": 0.28}}, "ground_state": {"method": "r²SCAN", "program": "our DFT code", "energy_above_hull_meV_per_atom": 90, "magnetic_order": "none"}, "notes_on_the_results": {"notes": ["Within 1.5 eV of the Fermi level the density of states, per eV and atom and averaged over about 0.1 eV, is highest (0.50) at +1.45 eV. Within 1.5 eV of the Fermi level it is lowest (0.30) at −0.50 eV."]}, "run_times": {"this_property": ["Our DFT code, r²SCAN single point with density of states (4 atoms, 648 k-points, 3,840-point k-mesh for the density of states): 21 s on 4 vCPUs (AMD EPYC)."]}}